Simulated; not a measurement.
{"formula": "Ba5PtSe4", "space_group": "I4/mmm", "property": "Seebeck coefficient against doping and temperature", "of": {"carriers": "holes"}, "method": {"name": "Boltzmann equation at a constant relaxation time, on r²SCAN's bands with spin–orbit coupling and without rVV10", "program": "The DFT code and BoltzTraP2 26.3.1", "known_error": "In our only tests with gaps over 1 eV in r²SCAN, on three oxides and TiCoSb, whose gaps reach 2.2 eV, it fell short of all 14 measured coefficients, typically by a third. Our checks add no k-points between the lines that a note describes, so a value can occasionally be off by several times what they show, above all where many bands cross near an edge, as in a supercell."}, "notes": ["Each mass is that of one parabolic band with as many holes and the same conductivity or Seebeck coefficient.", "While one sign of carrier conducts, the coefficient depends on how the relaxation time changes with energy, and not on its length. The second set of values has scattering in proportion to the density of states, which in doped crystals missed measurements by more, nearly always falling short, and sometimes had the wrong sign.", "Doping only moves the Fermi level in the static crystal's bands, which is crude at 10²¹ per cm³. Phonon drag and polarons are left out, and whether the crystal can be so doped or so heated isn't calculated.", "The remaining notes are on the crystal's structure and ground state.", "The gap in r²SCAN+rVV10 is typically 20 to 30% too narrow, by our tests.", "With spin–orbit coupling a gap in r²SCAN+rVV10 is usually too narrow, so it needn't be nearer the real one than the gap without."], "caution": "Some of these results are doubtful; see the notes after them.", "structure": {"cell": {"a": 4.64, "c": 32.767}, "sites": [["Ba", "2a", 0, 0, 0], ["Ba", "4e", 0, 0, 0.1997], ["Ba", "4e", 0, 0, 0.4022], ["Pt", "2b", 0, 0, 0.5], ["Se", "4e", 0, 0, 0.0994], ["Se", "4e", 0, 0, 0.3009]], "relaxed_in": "r²SCAN+rVV10", "starting_structure": "a calculated one from the Alexandria database"}, "values": {"net_doping_per_cm3": [1e+18, 1e+19, 1e+20, 1e+21], "seebeck_coefficient_microvolt_per_K": {"300 K": [584, 388, 210, 99], "600 K": [725, 527, 333, 158], "900 K": [769, 592, 395, 207]}, "seebeck_coefficient_with_scattering_by_density_of_states_microvolt_per_K": {"300 K": [510, 312, 118, -16], "600 K": [626, 428, 232, 55], "900 K": [528, 500, 305, 120]}, "seebeck_coefficient_by_axis_microvolt_per_K": {"a": {"300 K": [581, 384, 205, 93], "600 K": [719, 521, 326, 151], "900 K": [761, 586, 390, 202]}, "c": {"300 K": [829, 629, 413, 182], "600 K": [835, 637, 437, null], "900 K": [null, null, null, null]}}, "conductivity_over_relaxation_time_1e18_per_ohm_m_s": {"300 K": [0.026, 0.26, 2.3, 13], "600 K": [0.012, 0.12, 1.2, 9.0], "900 K": [0.008, 0.078, 0.77, 6.7]}, "conductivity_over_relaxation_time_by_axis_1e18_per_ohm_m_s": {"a": {"300 K": [0.039, 0.39, 3.4, 19], "600 K": [0.017, 0.17, 1.7, 12], "900 K": [0.011, 0.11, 1.1, 9.0]}, "c": {"300 K": [0.0012, 0.012, 0.15, 2.5], "600 K": [0.0021, 0.021, 0.22, null], "900 K": [null, null, null, null]}}, "undoped_seebeck_coefficient_microvolt_per_K": {"900 K": -659}, "undoped_seebeck_coefficient_with_scattering_by_density_of_states_microvolt_per_K": {"900 K": -816}, "undoped_seebeck_coefficient_by_axis_microvolt_per_K": {"a": {"900 K": -675}, "c": {"900 K": null}}, "undoped_conductivity_over_relaxation_time_1e18_per_ohm_m_s": {"900 K": 0.0028}, "undoped_conductivity_over_relaxation_time_by_axis_1e18_per_ohm_m_s": {"a": {"900 K": 0.0042}, "c": {"900 K": null}}, "undoped_carriers_of_each_sign_per_cm3": {"900 K": 3.6e+16}, "fermi_level_below_the_valence_band_top_eV": {"300 K": [-0.12, -0.06, 0.01, 0.1], "600 K": [-0.32, -0.2, -0.08, 0.05], "900 K": [-0.55, -0.37, -0.19, 0.0]}, "conductivity_mass_in_electron_masses": {"300 K": [1.1, 1.1, 1.2, 2.1], "600 K": [2.3, 2.3, 2.4, 3.1], "900 K": [3.6, 3.6, 3.7, 4.2]}, "seebeck_mass_in_electron_masses": {"300 K": [2.0, 2.0, 2.2, 3.5], "600 K": [3.0, 3.0, 3.1, 3.3], "900 K": [3.3, 3.3, 3.3, 3.4]}, "highest_power_factor_over_relaxation_time_1e10_W_per_m_K2_s": {"300 K": 14, "600 K": 23, "900 K": 29}, "doping_at_that_power_factor_per_cm3": {"300 K": 6e+20, "600 K": 8e+20, "900 K": 1e+21}, "seebeck_coefficient_at_that_power_factor_microvolt_per_K": {"300 K": 120, "600 K": 174, "900 K": 207}, "gap_of_these_bands_eV": 1.43}, "ground_state": {"method": "r²SCAN+rVV10", "program": "dft", "energy_above_hull_meV_per_atom": 42, "magnetic_order": "none"}, "notes_on_the_results": {"notes": ["The undoped crystal's own electrons and holes change the coefficient by 10 μV/K or more up to 10¹⁸ per cm³ at 900 K, and the second set's often at heavier doping and lower temperature too. Those values hang on the gap, and on giving electrons and holes the same relaxation time. r²SCAN usually makes a gap too narrow.", "The bands have a gap of 1.43 eV, against a gap of 1.70 eV without spin–orbit coupling.", "The sums count the calculated bands' states within 1.2 eV of the band edges, with BoltzTraP2's limit on the Fermi function's argument (fd._FD_XMAX) set to 60. For the second set, our script finds the mean squared velocity at each energy in bins of 0.005 meV, on up to eight randomly shifted k-meshes.", "BoltzTraP2 interpolated the bands from 405 k-points that symmetry leaves distinct, and misses further points near the edges by about 1 meV. The crystal's lattice planes lie up to 16.4 Å apart, so each k-point near a band edge was put on a line of 16 across the zone, at right angles to those planes. As a check, the sums were repeated with lines of half as many, and with a Fourier series that is smoother from one line to the next, each time with other random shifts. That changes the given tables of Seebeck coefficients and conductivities by 5% or less, with a coefficient's size taken as at least 86 μV/K and at most 500. Any that it changes by over 5%, or doesn't give, is null, as is an axis's coefficient wherever its conductivity is. So is any mass or power factor that rests on one, or itself changes by over 10%, or whose best doping isn't settled.", "The undoped values hang on the gap, and the coefficient above all on the assumption that electrons and holes have the same relaxation time. At 900 K they hold only for a perfect crystal, since a real one's defects can outnumber so few carriers. At 300 and 600 K so few carriers cross the gap that they aren't given.", "The values without an axis are for grains of all orientations side by side. It can conduct under 5% as well along c as it does at best, so the coefficient there is of little use, and a few carriers of the other sign can set it.", "The highest power factor is sought among the dopings of 10¹⁷ to 10²¹ per cm³ that give the coefficient the carriers' own sign, and leave the Fermi level within 0.5 eV of the gap. At 900 K it is still rising at one of those limits."]}, "run_times": {"this_property": ["r²SCAN single point, 2 runs (10 atoms): 8 s (25 k-points) and 24 s (128 k-points) on 4 vCPUs (AMD EPYC).", "r²SCAN single point with band energies, 2 runs (10 atoms, 25 k-points): 18 s (bands at 26 k-points) and 28 s (bands at 50 k-points) on 4 vCPUs (AMD EPYC).", "r²SCAN+SOC single point with band energies, 3 runs (10 atoms, 25 k-points): from 11 s (bands at 21 k-points) to 18 s (bands at 53 k-points) on 16 vCPUs (AMD EPYC), summing to 47 s.", "r²SCAN+SOC single point with band energies, 2 runs (10 atoms, 25 k-points): 55 s (bands at 149 k-points) and 3.5 min (bands at 150 k-points) on 16 vCPUs (Intel Xeon).", "BoltzTraP2, band interpolation and Boltzmann transport, 3 runs (10 atoms, 16 bands): from 10 s (218 irreducible k-points) to 19 s (405 irreducible k-points) on 4 vCPUs (AMD EPYC), summing to 47 s.", "Together these used 91 vCPU-minutes."]}}